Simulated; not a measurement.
{"formula": "In4As3P", "space_group": "P-43m", "property": "thermal expansion", "method": {"name": "the quasi-harmonic approximation to first order (Grüneisen's relation), by finite displacements in r²SCAN+rVV10", "program": "The DFT code for the forces and stresses, with our own scripts for the phonons and their sums", "known_error": "In our test of r²SCAN on 31 insulators without moments, mostly simple and all bonded in three dimensions, the mean coefficient near 300 K was typically 9% from the measured one, and nine in ten were within 20%."}, "notes": ["The phonons are frozen waves at 5 special wavevectors, in supercells of up to 32 atoms, with the crystal pulled and pushed by up to 0.8%.", "The modes and the stiffness are kept as at 0 K, so above 300 K a real crystal's coefficient usually rises further than these do.", "The full quasi-harmonic approximation, which lets the crystal soften as it swells and here, as a simplification, takes each frequency as a straight line in the strain, tends to overshoot in insulators.", "The listed modes are at the volume of 0 K, and their Grüneisen parameters are for pressure from all sides. A single mode's is less sure than a group's, above all at a low frequency.", "Left out are defects, melting and other changes of phase, and any anharmonicity beyond the modes' shift with strain.", "A mean coefficient is over the directions, and at one temperature unless a range is named. The bulk moduli are Reuss's bound. Those at 0 and 300 K are the static lattice's at those temperatures' volumes, so they have only the softening that comes from swelling. The modes are grouped by frequency, and their Grüneisen parameters are weighted by heat capacity. Those, the thermal pressures and any compliances are at the volume of 0 K with zero-point motion, and the mean coefficient is the thermal pressure over three times the modulus there.", "Wavevectors q are in the reciprocal axes of the conventional cell."], "caution": "The crystal's structure or ground state is in some doubt; see the notes after the results.", "structure": {"cell": {"a": 6.032}, "sites": [["In", "4e", 0.246, 0.246, 0.246], ["As", "3c", 0, 0.5, 0.5], ["P", "1a", 0, 0, 0]], "relaxed_in": "r²SCAN+rVV10", "starting_structure": "an ordered model of a disordered alloy, made by putting other elements into a structure from the Materials Project or the Crystallography Open Database and relaxing it with the learned potential PET-OMat"}, "values": {"mean_linear_expansion_at_300_K_1e-6_per_K": 4.9, "mean_linear_expansion_by_temperature_1e-6_per_K": {"100 K": 1.9, "200 K": 4.2, "300 K": 4.9, "400 K": 5.2, "500 K": 5.3, "700 K": 5.4, "1000 K": 5.5, "1300 K": 5.5}, "mean_linear_expansion_from_300_to_1000_K_1e-6_per_K": 5.4, "fully_quasi_harmonic_expansion_at_300_K_1e-6_per_K": 5.1, "mean_gruneisen_parameter_at_300_K": 0.65, "mean_frequency_by_third_of_the_modes_cm-1": {"lowest": 59, "middle": 171, "highest": 254}, "gruneisen_parameter_by_third_of_the_modes": {"lowest": -0.6, "middle": 1.2, "highest": 1.4}, "part_of_mean_expansion_by_third_of_the_modes_1e-6_per_K": {"lowest": -1.6, "middle": 3.1, "highest": 3.4}, "thermal_pressure_at_300_K_MPa_per_K": 0.92, "zero_point_swelling_percent_of_volume": 0.32, "volume_at_300_K_Å3_per_atom": 27.59, "density_at_300_K_g_per_cm3": 5.38, "static_bulk_modulus_GPa": 63, "bulk_modulus_at_0_K_GPa": 62, "bulk_modulus_at_300_K_GPa": 61, "heat_capacity_at_constant_pressure_at_300_K_J_per_K_mol_atoms": 23.5, "specific_heat_at_300_K_J_per_g_K": 0.263, "calculated_wavevectors": [{"at": "q = (1/4, 0, 0)", "percent_of_zone": 12.5, "modes_as_cm-1_and_gruneisen_parameter": [[33, -0.1], [33, -0.1], [55, -1.6], [55, -1.6], [55, 1.3], [63, -1.0], [63, -1.0], [67, -0.9], [71, -0.7], [150, 1.2], [161, 1.1], [162, 1.1], [199, 1.39], [199, 1.39], [215, 1.44], [215, 1.44], [216, 1.32], [219, 1.64], [222, 1.53], [222, 1.53], [232, 1.24], [304, 1.44], [304, 1.44], [315, 1.34]]}, {"at": "q = (1/4, 1/4, 0)", "percent_of_zone": 25.0, "modes_as_cm-1_and_gruneisen_parameter": [[33, -0.6], [47, 0.0], [56, -1.5], [60, -0.9], [63, -0.7], [67, -0.7], [68, -0.6], [77, 0.3], [81, 0.6], [144, 1.2], [144, 1.1], [156, 1.1], [199, 1.41], [206, 1.41], [208, 1.36], [215, 1.41], [217, 1.6], [218, 1.43], [223, 1.52], [224, 1.48], [231, 1.29], [304, 1.42], [305, 1.43], [313, 1.35]]}, {"at": "q = (1/2, 1/4, 0)", "percent_of_zone": 25.0, "modes_as_cm-1_and_gruneisen_parameter": [[52, -0.6], [52, -0.6], [60, -0.5], [61, -0.5], [64, -0.4], [65, -0.4], [79, -0.2], [82, -0.1], [109, 1.1], [115, 1.2], [143, 1.2], [144, 1.1], [199, 1.42], [200, 1.41], [212, 1.45], [214, 1.46], [216, 1.58], [218, 1.4], [224, 1.47], [225, 1.48], [230, 1.29], [306, 1.42], [306, 1.43], [313, 1.35]]}, {"at": "q = (1/2, 1/4, 1/4)", "percent_of_zone": 25.0, "modes_as_cm-1_and_gruneisen_parameter": [[46, -1.3], [50, -1.1], [56, -0.6], [57, -0.4], [58, -0.9], [61, -0.4], [73, -0.2], [76, -0.1], [123, 1.0], [128, 1.0], [143, 1.0], [144, 1.0], [203, 1.46], [203, 1.44], [212, 1.44], [215, 1.47], [216, 1.56], [216, 1.41], [223, 1.47], [225, 1.49], [226, 1.31], [304, 1.43], [307, 1.42], [310, 1.37]]}, {"at": "q = (1/2, 1/2, 1/4)", "percent_of_zone": 12.5, "modes_as_cm-1_and_gruneisen_parameter": [[47, -1.4], [48, -1.4], [50, -1.3], [50, -1.3], [59, -0.5], [61, -0.4], [61, -0.4], [63, -0.4], [137, 0.9], [142, 0.9], [142, 0.9], [143, 0.9], [206, 1.47], [210, 1.48], [210, 1.48], [213, 1.4], [215, 1.43], [215, 1.51], [222, 1.47], [222, 1.47], [225, 1.41], [305, 1.42], [305, 1.42], [307, 1.41]]}]}, "ground_state": {"method": "r²SCAN+rVV10", "program": "dft", "energy_above_hull_meV_per_atom": 3, "magnetic_order": "none"}, "notes_on_the_results": {"notes": ["As a check, a set that samples the zone more coarsely (2 special wavevectors, in supercells of up to 32 atoms) gives a mean coefficient of 4.9 × 10⁻⁶/K and a mean Grüneisen parameter of 0.65. Both sets were chosen by the learned potentials PET-OMAD and PET-MAD, which give 5.3 and 4.5 × 10⁻⁶/K for the mean coefficient, on structures that the potentials relaxed and DFT didn't.", "In the coarser set of wavevectors, the Grüneisen parameters of the groups of modes differ by up to 0.02, and their mean frequencies by up to 1%.", "Modes with a negative Grüneisen parameter, which stiffen as the crystal swells, take 1.7 × 10⁻⁶/K from the mean coefficient, which is 25% of what the rest adds. In the coarser set that share is 25%. They lie at 57 cm⁻¹ on average, with 72% of their kinetic energy on In.", "In DFT the crystal has no imaginary mode at the wavevectors that were calculated for these numbers, near the volume that zero-point motion gives it. It is stable throughout the zone in the learned potentials PET-OMAD, PET-MAD and PET-OMat, on structures that the potentials relaxed and DFT didn't.", "A separate calculation of its harmonic spectrum, by frozen waves, found no imaginary mode at its own wavevectors.", "The remaining notes are on the crystal's structure and ground state.", "In r²SCAN+rVV10, a gap as narrow as this crystal's is often half the real one, or less."]}, "run_times": {"this_property": ["The learned potential PET-OMAD, relaxation, and quasi-harmonic phonons in supercells (8-atom unit cell): 52 s on 4 vCPUs (AMD EPYC).", "The learned potential PET-MAD, relaxation, and quasi-harmonic phonons in supercells (8-atom unit cell): 65 s on 4 vCPUs (AMD EPYC).", "The learned potential PET-OMat, relaxation, and quasi-harmonic phonons in supercells (8-atom unit cell): 83 s on 4 vCPUs (AMD EPYC).", "r²SCAN+rVV10 single point, 8 runs (8 atoms, 256 k-points): 14 to 21 s each on 4 vCPUs (AMD EPYC), summing to 2.2 min.", "r²SCAN+rVV10 single point, 58 runs (32 atoms): from 48 s (64 k-points) to 1.8 min (72 k-points) on 16 vCPUs (AMD EPYC), summing to 72 min.", "Together these used 20 vCPU-hours."]}}